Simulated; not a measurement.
{"formula": "Y3Pd2Sn4", "space_group": "C2/m", "property": "optical response and colour of a metal", "method": {"name": "r²SCAN", "program": "dft", "known_error": "In our tests on 21 metals, its reflectance near 633 nm missed the measured one by 4 percentage points in the median, but by 19 to 28 in copper, TiN and AuAl₂, and in an earlier test by 38 in VN."}, "notes": ["The spectrum is that of independent particles, without local fields or spin–orbit coupling. The free electrons' damping isn't calculated, but taken as 0.1 eV. The transitions between bands are smeared by 0.1 eV, and their lifetimes, which would smooth peaks and dips, are left out.", "A reflectance is a flat surface's at normal incidence, and the colour is that of its mirror reflection in daylight. They and ε are means over polarisations. The film is free-standing and has that mean ε, and the sunlight is AM1.5G. The sphere is far smaller than the wavelength, and a value for a range is a mean over photon energy.", "The lowest plasmon is taken as the first energy at which ε₁ rises through zero with an ε₂ under 2, or under 5 if that zero is sharp. The strongest peak of energy loss can lie far higher. Over 8 eV ε₁ often grazes zero, so the plasmon can be many eV wide, and another zero could have counted. Its energy hasn't been tested against measurement."], "caution": "The crystal's structure or ground state is in some doubt; see the notes after the results.", "structure": {"cell": {"a": 11.275, "b": 4.735, "c": 8.702, "beta": 111.74}, "sites": [["Y", "2a", 0, 0, 0], ["Y", "4i", 0.328, 0, 0.3466], ["Pd", "4i", 0.4485, 0, 0.7628], ["Sn", "4i", 0.0663, 0, 0.3917], ["Sn", "4i", 0.3087, 0, 0.96]], "relaxed_in": "r²SCAN", "starting_structure": "a guess, made by putting other elements into a known structure and scaling its cell"}, "values": {"unscreened_plasma_energy_of_free_electrons_eV": 3.16, "least_unscreened_plasma_energy_over_polarisations_eV": 2.69, "polarisation_of_plasmon_and_onset": "in the direction in which the crystal conducts best", "lowest_plasmon_eV": 13.26, "interband_onset_eV": null, "reflectance_percent": {"450 nm": 47, "550 nm": 46, "633 nm": 46, "650 nm": 47}, "permittivity_at_633_nm": {"ε1": 4.4, "ε2": 16}, "interband_ε2": {"0.5 eV": 33, "0.75 eV": 29, "1 eV": 25, "1.25 eV": 23, "1.5 eV": 20, "2 eV": 16, "3 eV": 14, "5 eV": 8.7}, "colour_CIELAB": {"L*": 74, "a*": 1, "b*": -1, "C*": 1}, "sunlight_absorbed_by_an_opaque_piece_percent": 49, "daylight_through_a_10_nm_film_percent": 27, "width_of_hyperbolic_range_eV": 0.0, "absorption_of_a_small_sphere_in_water_um2_per_um3": {"400 to 700 nm": 14, "700 to 1350 nm": 6.2}, "mean_interband_ε2_from_800_to_2500_nm": 25}, "ground_state": {"method": "r²SCAN", "program": "dft", "energy_above_hull_meV_per_atom": 75, "magnetic_order": "none"}, "notes_on_the_results": {"notes": ["The free electrons' plasma energy is 3.16 eV (3.6 along b, 3.2 along c and 2.7 perpendicular to the bc plane). The plasmon is given for light polarised in the direction in which the crystal conducts best. That polarisation's ε₁ first rises through zero at 1.58 eV, but with an ε₂ of 15 that is too damped to count as a plasmon. The lowest zero that is sharp, or has little loss, is the plasmon at 13.26 eV.", "For light polarised in the direction in which the crystal conducts best, the ε₂ of the transitions between bands is already over 1 at 0.3 eV, the lowest energy that is looked at, so no onset is given. A clear window, in which it stays under 1 just above the plasmon, is looked for only where the plasmon lies under 5 eV.", "At 633 nm, depending on the polarisation, the reflectance runs from 43 to 51%, a contrast of 8 points.", "The absorption of a small sphere of it in water has no strong, clear peak between 0.5 and 5 eV, but rises to 59 μm² per μm³ by 5 eV. The sphere's plasmon needs ε₁ near −3.5 and a small ε₂.", "From 0.56 eV to 1.58 eV, ε₁ is negative for one polarisation and positive for another, and that is the widest of several such stretches. But to count as hyperbolic it has to be larger in size than ε₂ in both, and no such range is 0.05 eV wide. Within that stretch it comes nearest at 0.65 eV, where ε is −18 + 46i along b and 8.0 + 20i nearly perpendicular to the bc plane.", "The remaining notes are on the crystal's structure and ground state.", "The crystal's relaxation moved far from the starting structure."]}, "run_times": {"this_property": ["r²SCAN single point with independent-particle optics (9 atoms, 288 k-points, 150 bands, k·p interpolation between the k-points): 2.6 min on 4 vCPUs (Intel Xeon)."]}}